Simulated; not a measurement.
{"subject": "Diffusion of V along the Σ3 (111)[1-10] symmetric tilt boundary of Mo (bcc)", "series": ["Solutes and the host's own atoms diffusing along the Σ3 (111)[1-10] symmetric tilt boundary of Mo (bcc), in which the moving element changes", "Diffusion of V along grain boundaries of Mo (bcc), in which the boundary changes", "Diffusion of V along the Σ3 (111)[1-10] symmetric tilt boundary of metals, in which the host changes"], "method": "Plane-wave PAW r²SCAN, at a cutoff of 450 eV, with no spin–orbit coupling, zero-point energy, tunnelling or entropy. The periodic cell has 120 sites and one defect, 8.9 Å from its images. Its size is fixed, as are the atoms at its second boundary, 13.9 Å away. The perfect crystal's cell has 128 sites, and meshes that are about as dense. A learned potential proposed the defect's forms and the hops between them, some of several atoms at once, within about 4.5 Å of the boundary. An optimiser of ours then relaxed on r²SCAN's forces the forms that might be lowest, and the forms and saddles of the lowest routes, aiming at 0.03 eV/Å, on 6 k-points and with a Gaussian smearing of 0.25 eV. Hops in which atoms pass from site to site in a ring round the cell were left out. Each relaxed hop was traced from end to end, in steps that move no atom by more than about 1 Å, so a short one may have no points but its ends and its top. No frequencies were calculated. Each energy is a single point on 30 k-points, with a search for lower electronic states, extrapolated from a smearing of 0.15 eV. There the program solves a few k-points and interpolates to the rest, and the search's trials take a coarser mesh. The other methods are such single points on r²SCAN's deciding structures, on 30 k-points, scaled to their own volume of Mo: PBEsol (360 eV, lengths × 0.9932) and RPBE (360 eV, lengths × 1.008). Lengths, charges and moments are r²SCAN's. A route is a chain of hops that carries V on without end, at least partly along the named direction, and its migration barrier is its highest point over that defect's lowest form. A guest and its vacancy or extra atom travel together, within about half the cell's width, so routes on which they part are left out. Each activation energy counts from the lowest state in its own cell, so where the boundary binds the mover it can have a higher one than the crystal and still carry more. An activation energy adds the cost of forming that defect from the lowest state of V in the same cell, with the host's atoms taken from or given to the perfect crystal.", "known_errors": "In random cases without a gap, a second search, twice as hard and on another potential, changed the easiest direction's value by 0.03 eV on average (2% of the mean value), and by over 0.1 eV in 4 of 32, and the other direction's by 0.02 eV on average (1% of the mean value), and by over 0.1 eV in 3 of 32. In tests, mostly of metals' grain boundaries, a new search in a cell of about twice the area changed the easiest direction's value by 0.15 eV on average (8% of the mean value), and by over 0.1 eV in 7 of 12, and the other direction's by 0.13 eV on average (6% of the mean value), and by over 0.1 eV in 3 of 11. One ordered boundary or interface at 0 K isn't a real one, which is more disordered and has many routes.", "lab_check": "This sort missed its lab check, of activation energies in metals. Differences between guests in one metal were off by 0.41 eV, or 148% of their measured size. Differences between metals' self-diffusion were off by 0.50 eV, or 54% of their measured size. Most guests' measurements are of the triple product, which includes segregation, and were compared with the route's top over the guest in the perfect crystal. The median of three of our higher-energy boundaries stood for a polycrystal. Each was taken in its easiest direction, though a real polycrystal needs the harder ones too.", "clean_boundary": {"method": "r²SCAN", "crystal": "bcc", "sigma": 3, "disorientation_deg": 60.0, "energy_J_m2": 2.026, "excess_volume_A": 0.26, "work_of_separation_J_m2": 4.41, "roomiest_hole_radius_A": 2.1, "roomiest_hole_radius_in_the_bulk_A": 1.76, "repeat_in_coincidence_cells": 1, "found_by": "A search of 2,861 trials on interatomic potentials, ranked by the learned PET-MAD, varied the grains' slide, the boundary's number of atoms and its repeat, at the crystal's composition. r²SCAN relaxed the lowest candidates, and this is the lowest of those that ended soundly, or the simplest that ties with it. Another form lies within 3% of its energy."}, "in_the_perfect_crystal": [{"defect": "V on a site", "searched": {"PET-MAD": {"starts": 5, "forms": 1}, "r²SCAN": {"forms": 1}}, "forms": [{"form": "A", "V": {"neighbours_A": {"Mo": [2.71, 2.71, 2.71, 2.71, 2.71, 2.71, 2.71, 2.71, 3.14, 3.14, 3.14, 3.14, 3.14, 3.14]}, "next_atom_beyond_those_A": 4.45, "Voronoi_volume_A3": 15.4, "from_the_nearest_Mo_site_A": 0.0, "Bader_charge_e": 0.74, "moment_muB": 0.0}, "over_the_lowest_form_eV": {"r²SCAN": 0.0}}], "lowest_form_over_the_lowest_state_of_V_here_eV": {"r²SCAN": 0.0, "PBEsol": 0.0, "RPBE": 0.0}}, {"defect": "V in place of Mo, with one Mo vacancy", "searched": {"PET-MAD": {"starts": 25, "forms": 7, "paths": 17}, "r²SCAN": {"forms": 7, "paths": 2, "further_tops_looked_at": 2}}, "forms": [{"form": "A", "V": {"neighbours_A": {"Mo": [2.71, 2.71, 2.71, 2.71, 2.71, 2.71, 2.71, 2.71, 3.14, 3.14, 3.14, 3.14, 3.14, 3.14]}, "next_atom_beyond_those_A": 4.45, "Voronoi_volume_A3": 15.4, "from_the_nearest_Mo_site_A": 0.0, "Bader_charge_e": 0.74, "moment_muB": 0.0}, "emptiest_Mo_site_before_it_was_emptied": {"neighbours_A": {"Mo": [2.73, 2.73, 2.73, 2.73, 2.73, 2.73, 2.73, 2.73, 3.15, 3.15, 3.15, 3.15, 3.15, 3.15]}, "next_atom_beyond_those_A": 4.46, "Voronoi_volume_A3": 15.6}, "nearest_atom_to_that_site_now_A": 2.71, "V_to_that_A": 7.04, "over_the_lowest_form_eV": {"r²SCAN": 0.0}}, {"form": "B", "V": {"neighbours_A": {"Mo": [2.71, 2.71, 2.71, 2.71, 2.71, 2.71, 2.71, 2.73, 3.13, 3.13, 3.13, 3.13, 3.13, 3.15]}, "next_atom_beyond_those_A": 4.45, "Voronoi_volume_A3": 15.4, "from_the_nearest_Mo_site_A": 0.0, "Bader_charge_e": 0.74, "moment_muB": 0.0}, "emptiest_Mo_site_before_it_was_emptied": {"neighbours_A": {"Mo": [2.73, 2.73, 2.73, 2.73, 2.73, 2.73, 2.73, 2.73, 3.15, 3.15, 3.15, 3.15, 3.15, 3.15]}, "next_atom_beyond_those_A": 4.46, "Voronoi_volume_A3": 15.6}, "nearest_atom_to_that_site_now_A": 2.71, "V_to_that_A": 5.23, "over_the_lowest_form_eV": {"r²SCAN": 0.01}}, {"form": "C", "V": {"neighbours_A": {"Mo": [2.71, 2.71, 2.71, 2.71, 2.71, 2.71, 2.71, 2.71, 3.13, 3.13, 3.13, 3.13, 3.14, 3.14]}, "next_atom_beyond_those_A": 4.45, "Voronoi_volume_A3": 15.4, "from_the_nearest_Mo_site_A": 0.0, "Bader_charge_e": 0.75, "moment_muB": 0.0}, "emptiest_Mo_site_before_it_was_emptied": {"neighbours_A": {"Mo": [2.73, 2.73, 2.73, 2.73, 2.73, 2.73, 2.73, 2.73, 3.15, 3.15, 3.15, 3.15, 3.15, 3.15]}, "next_atom_beyond_those_A": 4.46, "Voronoi_volume_A3": 15.6}, "nearest_atom_to_that_site_now_A": 2.71, "V_to_that_A": 4.45, "over_the_lowest_form_eV": {"r²SCAN": 0.04}}, {"form": "D", "V": {"neighbours_A": {"Mo": [2.7, 2.7, 2.7, 2.7, 2.7, 2.7, 2.72, 3.12, 3.12, 3.12, 3.14, 3.14, 3.14]}, "next_atom_beyond_those_A": 4.44, "Voronoi_volume_A3": 16.8, "from_the_nearest_Mo_site_A": 0.0, "Bader_charge_e": 0.75, "moment_muB": 0.0}, "emptiest_Mo_site_before_it_was_emptied": {"neighbours_A": {"Mo": [2.73, 2.73, 2.73, 2.73, 2.73, 2.73, 2.73, 2.73, 3.15, 3.15, 3.15, 3.15, 3.15, 3.15]}, "next_atom_beyond_those_A": 4.46, "Voronoi_volume_A3": 15.6}, "nearest_atom_to_that_site_now_A": 2.69, "V_to_that_A": 2.73, "over_the_lowest_form_eV": {"r²SCAN": 0.18}}], "lowest_form_over_the_lowest_state_of_V_here_eV": {"r²SCAN": 3.07, "PBEsol": 2.99, "RPBE": 2.77}, "main_hops": [{"hop": 1, "between_forms": ["D", "one that isn't listed"], "atoms_that_move_A": [["Mo", 2.67]], "Mo_at_the_top": {"neighbours_A": {"Mo": [2.62, 2.63, 2.68, 2.72, 2.73], "V": [2.68]}, "next_atom_beyond_those_A": 3.17, "Voronoi_volume_A3": 19.2, "Bader_charge_e": 0.06, "moment_muB": -0.0}, "top_over_the_lowest_form_eV": {"r²SCAN": 1.44}}, {"hop": 2, "between_forms": ["D", "D"], "atoms_that_move_A": [["V", 2.73]], "V_at_the_top": {"neighbours_A": {"Mo": [2.64, 2.64, 2.64, 2.65, 2.65, 2.65]}, "next_atom_beyond_those_A": 3.37, "Voronoi_volume_A3": 19.1, "Bader_charge_e": 0.76, "moment_muB": 0.6}, "top_over_its_two_ends_eV": {"r²SCAN": [1.33, 1.33]}, "top_over_the_lowest_form_eV": {"r²SCAN": 1.51}}], "lowest_route_in_any_direction": {"hops_in_a_repeat": 5, "repeat_A": 2.74, "highest_hop": 2, "migration_barrier_eV": {"r²SCAN": 1.51, "PBEsol": 1.41, "RPBE": 1.32}}}, {"defect": "V as an interstitial, or on a site beside an interstitial Mo atom", "not_calculated": "The learned potential put this defect's forms, and any routes that it found, over 1 eV above another's."}], "at_the_boundary": [{"defect": "V on a site", "searched": {"PET-MAD": {"starts": 25, "forms": 10}, "r²SCAN": {"forms": 7}}, "forms": [{"form": "A", "V": {"height_A": 1.28, "neighbours_A": {"Mo": [2.39, 2.48, 2.61, 2.61, 2.62, 2.74, 2.85, 2.99, 3.0, 3.0, 3.0]}, "next_atom_beyond_those_A": 3.93, "Voronoi_volume_A3": 14.7, "from_the_nearest_Mo_site_A": 0.07, "Bader_charge_e": 0.53, "moment_muB": 0.0}, "over_the_lowest_form_eV": {"r²SCAN": 0.0}}, {"form": "B", "V": {"height_A": 3.79, "neighbours_A": {"Mo": [2.53, 2.7, 2.7, 2.71, 2.72, 2.72, 2.72, 2.73, 3.12, 3.12, 3.12, 3.16, 3.16, 3.17]}, "next_atom_beyond_those_A": 4.43, "Voronoi_volume_A3": 15.1, "from_the_nearest_Mo_site_A": 0.0, "Bader_charge_e": 0.74, "moment_muB": 0.0}, "over_the_lowest_form_eV": {"r²SCAN": 0.08}}], "lowest_form_over_the_lowest_state_of_V_here_eV": {"r²SCAN": 0.0, "PBEsol": 0.0, "RPBE": 0.0}}, {"defect": "V in place of Mo, with one Mo vacancy", "searched": {"PET-MAD": {"starts": 261, "forms": 245, "paths": 161}, "r²SCAN": {"forms": 27, "paths": 16, "further_tops_looked_at": 14}}, "forms": [{"form": "A", "V": {"height_A": 1.48, "neighbours_A": {"Mo": [2.36, 2.43, 2.61, 2.62, 2.63, 2.73, 2.9, 2.92, 2.95, 3.0, 3.0]}, "next_atom_beyond_those_A": 3.98, "Voronoi_volume_A3": 14.5, "from_the_nearest_Mo_site_A": 0.37, "Bader_charge_e": 0.53, "moment_muB": 0.0}, "emptiest_Mo_site_before_it_was_emptied": {"height_A": 1.22, "neighbours_A": {"Mo": [2.44, 2.57, 2.66, 2.67, 2.67, 2.74, 2.83, 2.96, 3.05, 3.05, 3.05]}, "next_atom_beyond_those_A": 3.89, "Voronoi_volume_A3": 15.4}, "nearest_atom_to_that_site_now_A": 2.17, "V_to_that_A": 4.29, "host_atoms_well_off_their_sites": 4, "over_the_lowest_form_eV": {"r²SCAN": 0.0}}, {"form": "B", "V": {"height_A": 1.49, "neighbours_A": {"Mo": [2.36, 2.44, 2.61, 2.63, 2.64, 2.71, 2.85, 2.96, 2.99, 3.0, 3.0]}, "next_atom_beyond_those_A": 3.86, "Voronoi_volume_A3": 14.5, "from_the_nearest_Mo_site_A": 0.39, "Bader_charge_e": 0.53, "moment_muB": 0.0}, "emptiest_Mo_site_before_it_was_emptied": {"height_A": 1.22, "neighbours_A": {"Mo": [2.44, 2.57, 2.66, 2.67, 2.67, 2.74, 2.83, 2.96, 3.05, 3.05, 3.05]}, "next_atom_beyond_those_A": 3.89, "Voronoi_volume_A3": 15.4}, "nearest_atom_to_that_site_now_A": 2.17, "V_to_that_A": 4.18, "host_atoms_well_off_their_sites": 4, "over_the_lowest_form_eV": {"r²SCAN": 0.01}}, {"form": "C", "V": {"height_A": 1.48, "neighbours_A": {"Mo": [2.36, 2.44, 2.62, 2.63, 2.64, 2.72, 2.83, 2.97, 2.99, 3.0, 3.0]}, "next_atom_beyond_those_A": 3.84, "Voronoi_volume_A3": 14.5, "from_the_nearest_Mo_site_A": 0.39, "Bader_charge_e": 0.53, "moment_muB": 0.0}, "emptiest_Mo_site_before_it_was_emptied": {"height_A": 1.21, "neighbours_A": {"Mo": [2.44, 2.57, 2.66, 2.67, 2.67, 2.73, 2.87, 2.95, 3.05, 3.05, 3.05]}, "next_atom_beyond_those_A": 3.91, "Voronoi_volume_A3": 15.4}, "nearest_atom_to_that_site_now_A": 2.17, "V_to_that_A": 4.18, "host_atoms_well_off_their_sites": 4, "over_the_lowest_form_eV": {"r²SCAN": 0.02}}, {"form": "D", "V": {"height_A": 1.27, "neighbours_A": {"Mo": [2.36, 2.43, 2.61, 2.63, 2.64, 2.72, 2.81, 2.96, 3.0, 3.0, 3.01]}, "next_atom_beyond_those_A": 3.83, "Voronoi_volume_A3": 14.4, "from_the_nearest_Mo_site_A": 0.06, "Bader_charge_e": 0.53, "moment_muB": 0.0}, "emptiest_Mo_site_before_it_was_emptied": {"height_A": 1.22, "neighbours_A": {"Mo": [2.44, 2.57, 2.66, 2.67, 2.67, 2.74, 2.83, 2.96, 3.05, 3.05, 3.05]}, "next_atom_beyond_those_A": 3.89, "Voronoi_volume_A3": 15.4}, "nearest_atom_to_that_site_now_A": 1.93, "V_to_that_A": 4.45, "over_the_lowest_form_eV": {"r²SCAN": 0.21}}, {"form": "E", "V": {"height_A": 1.8, "neighbours_A": {"Mo": [2.68, 2.69, 2.69, 2.69, 2.79, 2.8, 2.83, 3.06, 3.13, 3.13, 3.19, 3.22, 3.22]}, "next_atom_beyond_those_A": 3.55, "Voronoi_volume_A3": 16.9, "from_the_nearest_Mo_site_A": 0.12, "Bader_charge_e": 0.77, "moment_muB": 0.0}, "emptiest_Mo_site_before_it_was_emptied": {"height_A": 1.21, "neighbours_A": {"Mo": [2.44, 2.57, 2.66, 2.67, 2.67, 2.73, 2.87, 2.95, 3.05, 3.05, 3.05]}, "next_atom_beyond_those_A": 3.91, "Voronoi_volume_A3": 15.4}, "nearest_atom_to_that_site_now_A": 1.96, "V_to_that_A": 4.11, "over_the_lowest_form_eV": {"r²SCAN": 0.56}}, {"form": "F", "V": {"height_A": 1.72, "neighbours_A": {"Mo": [2.65, 2.67, 2.68, 2.7, 2.92, 2.97, 3.0, 3.07, 3.11, 3.16, 3.31]}, "next_atom_beyond_those_A": 3.33, "Voronoi_volume_A3": 18.4, "from_the_nearest_Mo_site_A": 0.25, "Bader_charge_e": 0.77, "moment_muB": -0.0}, "emptiest_Mo_site_before_it_was_emptied": {"height_A": 1.22, "neighbours_A": {"Mo": [2.44, 2.57, 2.66, 2.67, 2.67, 2.74, 2.83, 2.96, 3.05, 3.05, 3.05]}, "next_atom_beyond_those_A": 3.89, "Voronoi_volume_A3": 15.4}, "nearest_atom_to_that_site_now_A": 1.94, "V_to_that_A": 2.46, "over_the_lowest_form_eV": {"r²SCAN": 0.68}}], "lowest_form_over_the_lowest_state_of_V_here_eV": {"r²SCAN": 0.84, "PBEsol": 0.86, "RPBE": 0.81}, "main_hops": [{"hop": 1, "between_forms": ["one that isn't listed", "E"], "atoms_that_move_A": [["Mo", 1.73], ["Mo", 1.11], ["Mo", 0.93], ["Mo", 0.86]], "Mo_at_the_top": {"height_A": 1.38, "neighbours_A": {"Mo": [2.6, 2.6, 2.63, 2.64, 2.67, 2.76, 2.77, 3.02, 3.18]}, "next_atom_beyond_those_A": 3.33, "Voronoi_volume_A3": 16.7, "Bader_charge_e": -0.01, "moment_muB": -0.0}, "top_over_the_lowest_form_eV": {"r²SCAN": 1.25}}, {"hop": 2, "between_forms": ["one that isn't listed", "one that isn't listed"], "atoms_that_move_A": [["Mo", 1.46]], "Mo_at_the_top": {"height_A": 0.01, "neighbours_A": {"Mo": [2.61, 2.62, 2.64, 2.93, 3.01, 3.09, 3.12, 3.13], "V": [3.12]}, "next_atom_beyond_those_A": 3.6, "Voronoi_volume_A3": 19.2, "Bader_charge_e": 0.03, "moment_muB": -0.0}, "top_over_the_lowest_form_eV": {"r²SCAN": 1.28}}, {"hop": 3, "between_forms": ["F", "D"], "atoms_that_move_A": [["Mo", 2.46], ["V", 2.44]], "V_at_the_top": {"height_A": 1.37, "neighbours_A": {"Mo": [2.62, 2.62, 2.69, 2.69, 2.72, 2.75, 2.88, 2.92, 3.19, 3.23, 3.26, 3.38]}, "next_atom_beyond_those_A": 4.02, "Voronoi_volume_A3": 17.0, "Bader_charge_e": 0.72, "moment_muB": 0.61}, "top_over_its_two_ends_eV": {"r²SCAN": [0.6, 1.07]}, "top_over_the_lowest_form_eV": {"r²SCAN": 1.28}}, {"hop": 4, "between_forms": ["E", "F"], "atoms_that_move_A": [["Mo", 1.46]], "Mo_at_the_top": {"height_A": 0.01, "neighbours_A": {"Mo": [2.61, 2.63, 2.65, 2.96, 3.0, 3.09, 3.09, 3.11], "V": [3.19]}, "next_atom_beyond_those_A": 3.62, "Voronoi_volume_A3": 19.3, "Bader_charge_e": 0.03, "moment_muB": -0.0}, "top_over_its_two_ends_eV": {"r²SCAN": [0.73, 0.61]}, "top_over_the_lowest_form_eV": {"r²SCAN": 1.29}}], "lowest_route_along_[1-10]": {"hops_in_a_repeat": 7, "repeat_A": {"[1-10]": 2.23, "[11-2]": 3.86}, "highest_hop": 4, "migration_barrier_eV": {"r²SCAN": 1.29, "PBEsol": 1.18, "RPBE": 1.08}}, "lowest_route_along_[11-2]": {"hops_in_a_repeat": 7, "repeat_A": {"[1-10]": 2.23, "[11-2]": 3.86}, "highest_hop": 4, "migration_barrier_eV": {"r²SCAN": 1.29, "PBEsol": 1.18, "RPBE": 1.08}}}, {"defect": "V as an interstitial, or on a site beside an interstitial Mo atom", "searched": {"PET-MAD": {"starts": 211, "forms": 94, "paths": 806}, "r²SCAN": {"forms": 11, "paths": 7, "further_tops_looked_at": 18}}, "forms": [{"form": "A", "V": {"height_A": 2.71, "neighbours_A": {"Mo": [2.24, 2.24]}, "next_atom_beyond_those_A": 2.57, "Voronoi_volume_A3": 13.2, "from_the_nearest_Mo_site_A": 0.8, "Bader_charge_e": 0.48, "moment_muB": 0.0}, "Mo_atom_farthest_off_a_site": {"height_A": 0.47, "neighbours_A": {"V": [2.24], "Mo": [2.56, 2.7, 2.7, 2.7, 2.75, 2.78, 2.8]}, "next_atom_beyond_those_A": 3.05, "Voronoi_volume_A3": 14.6, "from_the_nearest_Mo_site_A": 1.46}, "V_to_that_A": 2.24, "host_atoms_well_off_their_sites": 4, "over_the_lowest_form_eV": {"r²SCAN": 0.0}}, {"form": "B", "V": {"height_A": 0.01, "neighbours_A": {"Mo": [2.24, 2.24]}, "next_atom_beyond_those_A": 2.57, "Voronoi_volume_A3": 13.2, "from_the_nearest_Mo_site_A": 1.92, "Bader_charge_e": 0.48, "moment_muB": 0.0}, "over_the_lowest_form_eV": {"r²SCAN": 0.2}}, {"form": "C", "V": {"height_A": 2.77, "neighbours_A": {"Mo": [2.61, 2.77, 2.81, 2.84, 2.84, 2.87, 2.95, 2.98, 2.99, 3.12, 3.17, 3.25, 3.32]}, "next_atom_beyond_those_A": 3.43, "Voronoi_volume_A3": 17.7, "from_the_nearest_Mo_site_A": 0.17, "Bader_charge_e": 0.79, "moment_muB": 0.0}, "Mo_atom_farthest_off_a_site": {"height_A": 0.34, "neighbours_A": {"Mo": [2.31, 2.48, 2.64, 2.66, 2.7, 2.75, 2.84, 2.9, 2.96, 3.01, 3.02]}, "next_atom_beyond_those_A": 3.43, "Voronoi_volume_A3": 14.5, "from_the_nearest_Mo_site_A": 1.61}, "V_to_that_A": 3.55, "host_atoms_well_off_their_sites": 4, "over_the_lowest_form_eV": {"r²SCAN": 1.11}}], "lowest_form_over_the_lowest_state_of_V_here_eV": {"r²SCAN": 0.28, "PBEsol": 0.35, "RPBE": 0.34}, "main_hops": [{"hop": 1, "between_forms": ["A", "C"], "atoms_that_move_A": [["Mo", 2.56], ["V", 2.55]], "V_at_the_top": {"height_A": 2.67, "neighbours_A": {"Mo": [2.3, 2.46, 2.5, 2.74, 2.78, 2.88, 2.91, 2.92, 2.99]}, "next_atom_beyond_those_A": 3.33, "Voronoi_volume_A3": 16.4, "Bader_charge_e": 0.64, "moment_muB": 0.0}, "top_over_its_two_ends_eV": {"r²SCAN": [1.92, 0.81]}, "top_over_the_lowest_form_eV": {"r²SCAN": 1.92}}, {"hop": 2, "between_forms": ["A", "C"], "atoms_that_move_A": [["Mo", 2.56], ["V", 2.55]], "V_at_the_top": {"height_A": 2.75, "neighbours_A": {"Mo": [2.3, 2.45, 2.5, 2.75, 2.8, 2.88, 2.92, 2.94, 2.98]}, "next_atom_beyond_those_A": 3.31, "Voronoi_volume_A3": 16.4, "Bader_charge_e": 0.64, "moment_muB": 0.0}, "top_over_its_two_ends_eV": {"r²SCAN": [1.92, 0.82]}, "top_over_the_lowest_form_eV": {"r²SCAN": 1.92}}], "lowest_route_along_[1-10]": {"hops_in_a_repeat": 2, "repeat_A": {"[1-10]": 2.23, "[11-2]": 3.86}, "highest_hop": 2, "migration_barrier_eV": {"r²SCAN": 1.92, "PBEsol": 1.89, "RPBE": 1.71}}, "lowest_route_along_[11-2]": {"hops_in_a_repeat": 2, "repeat_A": {"[1-10]": 2.23, "[11-2]": 3.86}, "highest_hop": 2, "migration_barrier_eV": {"r²SCAN": 1.92, "PBEsol": 1.89, "RPBE": 1.71}}}], "result": {"in the perfect crystal": {"carried_in_r²SCAN_by": "V in place of Mo, with one Mo vacancy", "activation_energy_eV": {"r²SCAN": 4.58, "PBEsol": 4.4, "RPBE": 4.09}}, "along [1-10]": {"carried_in_r²SCAN_by": "V in place of Mo, with one Mo vacancy", "activation_energy_eV": {"r²SCAN": 2.13, "PBEsol": 2.04, "RPBE": 1.89}}, "along [11-2]": {"carried_in_r²SCAN_by": "V in place of Mo, with one Mo vacancy", "activation_energy_eV": {"r²SCAN": 2.13, "PBEsol": 2.04, "RPBE": 1.89}}, "segregation_energy_eV_negative_if_bound": {"r²SCAN": -0.01, "PBEsol": 0.01, "RPBE": 0.04}, "easiest_top_over_the_lowest_state_in_the_perfect_crystal_eV": {"r²SCAN": 2.12, "PBEsol": 2.05, "RPBE": 1.93}, "easiest_direction_less_the_perfect_crystal_eV": {"r²SCAN": -2.45, "PBEsol": -2.35, "RPBE": -2.2}, "agreement": "The methods agree on the sign. In r²SCAN, PBEsol and RPBE the activation energy is lower along the boundary. They span 0.25 eV, or 10% of the largest.", "with_the_segregation_energy_counted": {"about": "That difference plus the segregation energy is the change in the activation energy of the flux of V, while it's dilute and in equilibrium with the perfect crystal. A strongly bound one soon fills its sites, and then gains less.", "easiest_direction_less_the_perfect_crystal_eV": {"r²SCAN": -2.46, "PBEsol": -2.35, "RPBE": -2.16}, "agreement": "The methods agree on the sign. In r²SCAN, PBEsol and RPBE that flux has a lower activation energy along the boundary. They span 0.30 eV, or 12% of the largest."}, "log10_rates": {"about": "The common logarithm of (kT/h) exp(−E/kT), per second, with that activation energy as E. The prefactor is assumed, and entropies and correlation are left out, so it may be off by a few powers of ten.", "at_100_C": {"easiest direction": {"r²SCAN": -15.9, "PBEsol": -14.7, "RPBE": -12.6, "spread": 3.3}, "perfect crystal": {"r²SCAN": -49.0, "PBEsol": -46.5, "RPBE": -42.3, "spread": 6.7}}, "at_400_C": {"easiest direction": {"r²SCAN": -2.8, "PBEsol": -2.1, "RPBE": -1.0, "spread": 1.8}, "perfect crystal": {"r²SCAN": -21.1, "PBEsol": -19.8, "RPBE": -17.5, "spread": 3.6}}}}, "structures": {"of": "V in place of Mo, with one Mo vacancy, at the boundary, relaxed in r²SCAN", "cell_A": [[8.9117, 0.0, 0.0], [4.4559, 7.7178, 0.0], [0.0, 0.0, 27.8113]], "boundary_at_z_A": 13.91, "symbols": "Mo Mo Mo Mo Mo Mo Mo Mo Mo Mo Mo Mo Mo Mo Mo Mo Mo Mo Mo Mo Mo Mo Mo Mo Mo Mo Mo Mo Mo Mo Mo Mo Mo Mo Mo Mo Mo Mo Mo Mo Mo Mo Mo Mo Mo Mo Mo Mo Mo Mo Mo Mo Mo Mo Mo Mo Mo Mo Mo Mo Mo Mo Mo Mo Mo Mo Mo Mo Mo Mo Mo Mo Mo Mo Mo Mo Mo Mo Mo Mo Mo Mo Mo Mo Mo Mo Mo Mo Mo Mo Mo Mo Mo Mo Mo Mo Mo Mo Mo Mo Mo Mo Mo Mo Mo Mo Mo Mo Mo Mo Mo Mo Mo Mo Mo Mo Mo Mo V", "lowest_form_A": [[3.34, 1.93, 0.01], [1.06, 0.78, 1.22], [5.52, 3.34, 1.92], [5.62, 3.09, 25.91], [1.17, 0.51, 26.6], [5.57, 5.79, 0.01], [3.29, 4.64, 1.22], [7.74, 7.2, 1.92], [7.85, 6.95, 25.91], [3.4, 4.37, 26.6], [7.8, 1.93, 0.01], [5.51, 0.78, 1.22], [9.97, 3.34, 1.92], [10.08, 3.09, 25.91], [5.63, 0.51, 26.6], [10.03, 5.79, 0.01], [7.74, 4.64, 1.22], [12.2, 7.2, 1.92], [12.31, 6.95, 25.91], [7.85, 4.37, 26.6], [3.28, 2.06, 2.87], [1.06, 0.77, 3.81], [5.51, 3.35, 4.71], [3.28, 2.07, 5.62], [1.06, 0.78, 6.55], [5.51, 3.35, 7.47], [3.28, 2.06, 8.39], [1.06, 0.78, 9.3], [5.51, 3.35, 10.21], [3.28, 2.07, 11.14], [1.06, 0.78, 12.05], [5.53, 3.34, 12.95], [3.29, 2.04, 13.9], [1.22, 0.7, 14.99], [3.36, 1.9, 16.65], [5.6, 3.08, 17.73], [1.19, 0.5, 18.5], [3.42, 1.76, 19.42], [5.64, 3.08, 20.35], [1.18, 0.5, 21.27], [3.4, 1.78, 22.18], [5.63, 3.08, 23.11], [1.17, 0.52, 24.02], [3.4, 1.79, 24.95], [5.51, 5.92, 2.88], [3.29, 4.63, 3.81], [7.74, 7.21, 4.71], [5.51, 5.92, 5.63], [3.28, 4.64, 6.56], [7.74, 7.21, 7.47], [5.52, 5.93, 8.39], [3.28, 4.64, 9.3], [7.74, 7.21, 10.22], [5.51, 5.93, 11.14], [3.28, 4.64, 12.07], [5.55, 5.94, 13.9], [7.74, 7.22, 12.97], [3.32, 4.62, 14.81], [5.56, 5.75, 16.65], [7.83, 6.99, 17.36], [3.4, 4.37, 18.58], [5.68, 5.66, 19.41], [7.86, 6.94, 20.3], [3.4, 4.37, 21.26], [5.64, 5.65, 22.18], [7.86, 6.94, 23.11], [3.4, 4.37, 24.02], [5.63, 5.65, 24.95], [7.74, 2.07, 2.87], [5.52, 0.77, 3.81], [9.97, 3.35, 4.71], [7.74, 2.07, 5.62], [5.51, 0.78, 6.55], [9.97, 3.35, 7.47], [7.74, 2.07, 8.39], [5.51, 0.78, 9.3], [9.97, 3.36, 10.21], [7.74, 2.07, 11.14], [5.5, 0.78, 12.05], [9.96, 3.34, 12.94], [7.74, 2.07, 13.85], [9.94, 3.34, 15.45], [5.38, 0.76, 14.97], [7.79, 1.93, 16.61], [10.12, 3.05, 17.83], [5.6, 0.5, 18.46], [7.85, 1.8, 19.44], [10.08, 3.08, 20.39], [5.63, 0.5, 21.27], [7.85, 1.8, 22.19], [10.09, 3.08, 23.12], [5.63, 0.52, 24.02], [7.86, 1.79, 24.95], [9.97, 5.92, 2.87], [7.74, 4.63, 3.81], [12.2, 7.21, 4.71], [9.97, 5.92, 5.63], [7.74, 4.64, 6.55], [12.2, 7.22, 7.47], [9.97, 5.93, 8.39], [7.74, 4.64, 9.31], [12.2, 7.21, 10.21], [9.97, 5.93, 11.15], [7.74, 4.65, 12.05], [12.2, 7.22, 12.95], [9.92, 5.96, 13.91], [12.2, 7.23, 15.46], [7.71, 4.75, 14.91], [10.07, 5.75, 16.67], [12.33, 6.91, 17.84], [7.86, 4.41, 18.43], [10.04, 5.67, 19.41], [12.31, 6.95, 20.4], [7.86, 4.37, 21.26], [10.07, 5.66, 22.19], [12.31, 6.94, 23.12], [7.85, 4.37, 24.01], [10.08, 5.65, 24.94], [5.55, 3.34, 15.38]], "top_of_the_easiest_route_A": [[3.34, 1.93, 0.01], [1.06, 0.78, 1.22], [5.52, 3.34, 1.92], [5.62, 3.09, 25.91], [1.17, 0.51, 26.6], [5.57, 5.79, 0.01], [3.29, 4.64, 1.22], [7.74, 7.2, 1.92], [7.85, 6.95, 25.91], [3.4, 4.37, 26.6], [7.8, 1.93, 0.01], [5.51, 0.78, 1.22], [9.97, 3.34, 1.92], [10.08, 3.09, 25.91], [5.63, 0.51, 26.6], [10.03, 5.79, 0.01], [7.74, 4.64, 1.22], [12.2, 7.2, 1.92], [12.31, 6.95, 25.91], [7.85, 4.37, 26.6], [3.28, 2.07, 2.88], [1.06, 0.77, 3.81], [5.51, 3.36, 4.72], [3.28, 2.07, 5.63], [1.05, 0.78, 6.55], [5.51, 3.35, 7.46], [3.28, 2.08, 8.4], [1.05, 0.8, 9.3], [5.51, 3.36, 10.19], [3.22, 2.11, 11.17], [1.05, 0.84, 12.11], [5.49, 3.37, 12.72], [3.37, 1.9, 13.95], [5.64, 3.09, 15.11], [3.35, 1.8, 16.67], [5.63, 3.08, 17.64], [1.18, 0.51, 18.53], [3.4, 1.79, 19.43], [5.63, 3.07, 20.36], [1.18, 0.5, 21.26], [3.4, 1.79, 22.2], [5.63, 3.08, 23.1], [1.17, 0.51, 24.02], [3.4, 1.79, 24.94], [5.51, 5.93, 2.88], [3.29, 4.63, 3.81], [7.74, 7.21, 4.72], [5.51, 5.93, 5.63], [3.28, 4.64, 6.55], [7.74, 7.22, 7.46], [5.51, 5.93, 8.39], [3.27, 4.64, 9.29], [7.73, 7.2, 10.18], [5.51, 5.93, 11.1], [3.21, 4.61, 12.16], [7.71, 7.23, 12.72], [5.57, 5.8, 13.94], [7.84, 6.91, 15.1], [3.35, 4.32, 15.68], [5.63, 5.64, 16.74], [7.84, 6.93, 17.64], [3.4, 4.35, 18.53], [5.63, 5.64, 19.43], [7.87, 6.93, 20.36], [3.4, 4.36, 21.27], [5.63, 5.65, 22.2], [7.86, 6.93, 23.1], [3.4, 4.37, 24.02], [5.63, 5.65, 24.94], [7.74, 2.07, 2.88], [5.51, 0.78, 3.81], [9.97, 3.36, 4.71], [7.74, 2.07, 5.63], [5.51, 0.78, 6.55], [9.96, 3.36, 7.48], [7.74, 2.07, 8.4], [5.5, 0.79, 9.32], [9.96, 3.36, 10.26], [7.79, 2.11, 11.17], [5.51, 0.78, 12.02], [7.74, 1.89, 13.92], [10.0, 3.2, 13.89], [5.63, 0.51, 15.81], [7.93, 1.81, 16.66], [10.09, 3.06, 17.56], [5.64, 0.5, 18.5], [7.86, 1.79, 19.42], [10.09, 3.07, 20.35], [5.63, 0.5, 21.27], [7.86, 1.79, 22.19], [10.09, 3.07, 23.11], [5.63, 0.51, 24.01], [7.86, 1.79, 24.94], [9.97, 5.93, 2.88], [7.74, 4.63, 3.81], [12.19, 7.21, 4.72], [9.96, 5.92, 5.63], [7.74, 4.64, 6.56], [12.19, 7.22, 7.46], [9.96, 5.93, 8.39], [7.74, 4.64, 9.29], [12.2, 7.2, 10.17], [9.96, 5.88, 11.15], [7.81, 4.61, 12.2], [12.21, 7.21, 12.71], [10.02, 5.85, 13.89], [12.33, 6.93, 15.1], [7.91, 4.34, 15.71], [10.09, 5.58, 16.65], [12.33, 6.93, 17.63], [7.88, 4.35, 18.53], [10.09, 5.64, 19.42], [12.31, 6.93, 20.36], [7.86, 4.36, 21.27], [10.09, 5.64, 22.2], [12.32, 6.93, 23.1], [7.86, 4.37, 24.02], [10.09, 5.65, 24.94], [1.18, 0.55, 15.67]]}, "run_times": ["search for forms and paths on the learned potential PET-MAD, 30 runs (119 to 129 atoms): 1 to 1,446 s each on 8 vCPUs (AMD EPYC, AMD EPYC 9755, Intel Xeon).", "search for forms and paths on the learned potential PET-MAD, 3 runs (119 to 121 atoms): 52 to 4,626 s each on 16 vCPUs (AMD EPYC, AMD EPYC 9755).", "force constants on the learned potential PET-MAD, from which DFT's optimiser starts, 28 runs (119 to 121 atoms): 24 to 123 s each on 8 vCPUs (AMD EPYC, AMD EPYC 9755, Intel Xeon).", "r²SCAN relaxations of forms, paths and saddles in the DFT code, 39 runs (119 to 121 atoms): 21 to 310 s each on one H100.", "r²SCAN single point, with a search for lower electronic states, in the DFT code, 24 runs (119 to 128 atoms): 25 to 56 s each on one H100.", "PBEsol stresses of the perfect crystal, for its lattice, in the DFT code (1 atoms): 5 s on 16 vCPUs (AMD EPYC).", "PBEsol single point, with a search for lower electronic states, in the DFT code, 13 runs (119 to 128 atoms): 21 to 34 s each on one H100.", "RPBE stresses of the perfect crystal, for its lattice, in the DFT code (1 atoms): 4 s on 16 vCPUs (AMD EPYC).", "RPBE single point, with a search for lower electronic states, in the DFT code, 13 runs (119 to 128 atoms): 19 to 33 s each on one H100.", "r²SCAN single point, with a search for lower electronic states, in the DFT code, 2 runs (120 to 128 atoms): 265 to 537 s each on 16 vCPUs (AMD EPYC).", "r²SCAN relaxations of forms, paths and saddles in the DFT code, 9 runs (127 to 128 atoms): 528 to 2,427 s each on 16 vCPUs (AMD EPYC 9755, Intel Xeon 6975P-C, Intel Xeon Platinum 8259CL).", "PBEsol single point, with a search for lower electronic states, in the DFT code (128 atoms): 26 s on one H200.", "RPBE single point, with a search for lower electronic states, in the DFT code (128 atoms): 15 s on one H200."]}